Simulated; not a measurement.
{"formula": "Ti5MnIr4", "space_group": "P4/mmm", "property": "Mössbauer parameters", "of": {"nucleus": "193Ir"}, "method": {"name": "r²SCAN", "program": "dft", "known_error": "These runs use's own PAW data, which differ from the ground state's."}, "notes": ["Spin–orbit coupling is left out, which can move the gradients at and beside Ir. In our tests it moved some heavy elements' by next to nothing, and Bi's in Bi₂Se₃ by over half."], "caution": "Some of these results are doubtful; see the notes after them.", "structure": {"cell": {"a": 2.971, "c": 16.401}, "sites": [["Ti", "1a", 0, 0, 0], ["Ti", "2g", 0, 0, 0.2093], ["Ti", "2g", 0, 0, 0.4128], ["Mn", "1d", 0.5, 0.5, 0.5], ["Ir", "2h", 0.5, 0.5, 0.1102], ["Ir", "2h", 0.5, 0.5, 0.3112]], "relaxed_in": "r²SCAN", "starting_structure": "a calculated one from the Alexandria database"}, "values": {"sites": {"Ir1": {"isomer_shift_mm_per_s": 1.21, "quadrupole_splitting_mm_per_s": 0.27, "Vzz_1e21_V_per_m2": 1.78, "asymmetry": 0, "Vzz_axis": "along c"}, "Ir2": {"isomer_shift_mm_per_s": 1.35, "quadrupole_splitting_mm_per_s": -0.32, "Vzz_1e21_V_per_m2": -2.07, "asymmetry": 0, "Vzz_axis": "along c"}}, "mean_isomer_shift_mm_per_s": 1.28}, "ground_state": {"method": "r²SCAN", "program": "dft", "energy_above_hull_meV_per_atom": 36, "magnetic_order": "none"}, "notes_on_the_results": {"notes": ["The parameters are for atoms at rest. Velocities are for the γ ray of 73 keV. The splitting has the sign of eQVzz, for the ground level's tabulated quadrupole moment Q of +751 mb (Stone, IAEA, INDC(NDS)-0833, 2021). A site's number counts its element's sites in the structure's order.", "At Ir1, a coarser mesh of k-points changes the quadrupole splitting by 0.01 mm/s.", "At Ir2, a coarser mesh of k-points changes the quadrupole splitting by 0.02 mm/s.", "By Löwdin's projections in the DFT code, Ir1's d orbitals hold 8.01 electrons, and dxy + dx²−y² − (dxz + dyz)/2 − dz² is −0.14, with z along the axis of Vzz; Ir2's d orbitals hold 7.99 electrons, and dxy + dx²−y² − (dxz + dyz)/2 − dz² is −0.02, with z along the axis of Vzz. These counts move charge from anions to cations, so they compare only between sites with like neighbours, and to about 0.03 electron. A positive imbalance makes Vzz more positive, but uneven p orbitals, which aren't counted, often outweigh it.", "The isomer shift is against Ir metal, from the density at the nucleus by a straight line that is fitted to the measured shifts of 7 sites. So few sites make the known error itself unsure, and five of them are complex ions, which we calculated in salts of our own choice."]}, "run_times": {"this_property": ["r²SCAN single point with electric field gradients (10 atoms, 2,904 k-points): 3.5 min on 4 vCPUs (Intel Xeon).", "r²SCAN single point with electric field gradients on a coarser k-mesh as a check (10 atoms, 1,350 k-points): 65 s on 4 vCPUs (Intel Xeon).", "r²SCAN single point (10 atoms, 576 k-points): 28 s on 4 vCPUs (AMD EPYC).", "Together these used 20 vCPU-minutes."]}}